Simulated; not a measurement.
{"formula": "SrBi2Te4", "space_group": "R-3m", "property": "effective masses", "method": {"name": "r²SCAN+rVV10 without spin–orbit coupling or phonons, as the bare bands' conductivity masses, averaged over each edge's carriers at 300 K", "program": "The DFT code and BoltzTraP2 26.3.1", "known_error": "In our tests on two lead chalcogenides, of whose gaps spin–orbit coupling takes much, masses without it were about four times the measured ones or more."}, "notes": ["A carrier's mass is the harmonic mean over directions.", "The distance to the next band is the least at one k-point, among the states within 0.1 eV of the edge.", "The remaining notes are on the crystal's structure and ground state.", "Without spin–orbit coupling, the gap in r²SCAN+rVV10 of a compound of Pb, Bi or Po can be far wider than the real one, as it is in PbTe and Bi₂Te₃.", "With spin–orbit coupling a gap in r²SCAN+rVV10 is usually too narrow, so it needn't be nearer the real one than the gap without."], "caution": "Some of these results are doubtful; see the notes after them.", "structure": {"cell": {"a": 4.482, "c": 43.178}, "sites": [["Sr", "3a", 0, 0, 0], ["Bi", "6c", 0, 0, 0.4273], ["Te", "6c", 0, 0, 0.1322], ["Te", "6c", 0, 0, 0.2864]], "relaxed_in": "r²SCAN+rVV10", "starting_structure": "a calculated one, made by putting other elements into a structure from the Materials Project or the Crystallography Open Database and relaxing it with the learned potential PET-OMat"}, "values": {"electron_mass_mₑ": 0.21, "electron_masses_by_direction_mₑ": {"in the ab plane": 0.15, "along c": 0.86}, "electron_density_of_states_mass_mₑ": 0.24, "effective_density_of_conduction_states_at_300_K_per_cm3": 3e+18, "conduction_bottom_at": "Γ", "distance_to_the_next_conduction_band_eV": 0.3, "hole_mass_mₑ": 0.67, "hole_masses_by_direction_mₑ": {"in the ab plane": 0.47, "along c": 4.8}, "hole_density_of_states_mass_mₑ": 0.81, "effective_density_of_valence_states_at_300_K_per_cm3": 1.8e+19, "valence_top_at": "Γ", "distance_to_the_next_valence_band_eV": 0.59}, "ground_state": {"method": "r²SCAN+rVV10", "program": "dft", "energy_above_hull_meV_per_atom": 39, "magnetic_order": "none"}, "notes_on_the_results": {"notes": ["Spin–orbit coupling, which is left out, takes much of HSE06's gap, so the real masses may be far from these, and even several times lighter.", "Spin–orbit coupling may invert these bands, which would make these masses false."]}, "run_times": {"this_property": ["r²SCAN+rVV10 single point with band energies (7 atoms, 98 k-points, bands at 30 k-points): 17 s on 4 vCPUs (AMD EPYC).", "r²SCAN+rVV10 single point with band energies, 5 runs (7 atoms, 98 k-points): from 9 s (bands at 79 k-points) to 15 s (bands at 320 k-points) on 16 vCPUs (AMD EPYC), summing to 56 s.", "BoltzTraP2, band interpolation and Boltzmann transport (7 atoms, 5 bands, 439 irreducible k-points): 16 s on 4 vCPUs (AMD EPYC).", "Together these used 17 vCPU-minutes."]}}